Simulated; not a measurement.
{"formula": "Sr2CaPN", "space_group": "P4/mmm", "property": "phonon spectrum", "method": {"name": "harmonic phonons by finite displacements in r²SCAN", "program": "Our DFT code for the forces and phonopy 4.13 for the interpolation, with our own scripts for the force constants and sums", "known_error": "In our tests of r²SCAN, 11 of 136 crystals with a measured structure had an imaginary mode, and in 7 crystals whose lowest mode was at 20i to 73i cm⁻¹, VASP's lay within 9 cm⁻¹ of it."}, "notes": ["The force constants are from frozen waves at 10 distinct wavevectors, on a superlattice that is at least 17 Å across.", "The LO–TO splitting is from Born charges and ε∞ found by perturbation theory in our DFT code with r²SCAN.", "The optical frequencies at Γ are without the shift of the longitudinal modes.", "The zone's boundary is listed only where a wave doubles the cell.", "The dispersion's lines are in the reciprocal axes of the conventional cell, and run from Γ up to the wave that doubles the primitive cell. A point with * is interpolated, which is least sure for the lowest branches, and can make a real mode imaginary. At ζ = 0 the longitudinal modes have their shift for that direction.", "A negative frequency is an imaginary one."], "caution": "Some of these results are doubtful; see the notes after them.", "values": {"has_imaginary_modes": true, "most_imaginary_frequency_cm-1": -81, "most_imaginary_at": "A", "highest_frequency_cm-1": 483, "optical_frequencies_at_gamma_cm-1": [-23, -23, 65, 75, 75, 116, 202, 202, 225, 320, 320, 323], "highest_longitudinal_frequency_at_gamma_cm-1": 442, "frequencies_at_zone_boundary_cm-1": {"A": [-81, -81, -52, 93, 93, 117, 150, 175, 178, 190, 190, 311, 451, 451, 465], "R": [-67, 76, 77, 81, 107, 112, 136, 154, 165, 176, 193, 310, 340, 440, 449], "M": [-52, 27, 27, 84, 84, 138, 150, 152, 168, 168, 206, 236, 345, 441, 441], "X": [31, 55, 72, 77, 85, 100, 132, 150, 151, 190, 218, 220, 336, 336, 479], "Z": [46, 46, 52, 52, 82, 131, 142, 142, 168, 168, 190, 302, 332, 332, 483]}, "dispersion_cm-1": {"(ζ, 0, 0)": {"ζ = 0": [-23, 0, 0, 0, 57, 65, 75, 116, 163, 202, 202, 225, 320, 323, 425], "ζ = 1/8*": [-20, 28, 33, 46, 64, 67, 78, 119, 167, 200, 205, 224, 321, 325, 433], "ζ = 1/4*": [-15, 46, 61, 64, 73, 83, 96, 124, 170, 196, 212, 222, 326, 329, 453], "ζ = 3/8*": [21, 54, 69, 77, 82, 93, 128, 130, 165, 192, 218, 219, 332, 334, 471], "ζ = 1/2": [31, 55, 72, 77, 85, 100, 132, 150, 151, 190, 218, 220, 336, 336, 479]}, "(ζ, ζ, 0)": {"ζ = 0": [-23, 0, 0, 0, 57, 65, 75, 116, 163, 202, 202, 225, 320, 323, 425], "ζ = 1/8*": [-16, 38, 38, 59, 68, 70, 84, 121, 164, 200, 205, 223, 327, 341, 430], "ζ = 1/4": [-19, 38, 64, 73, 75, 113, 113, 130, 168, 191, 214, 218, 335, 387, 438], "ζ = 3/8*": [-42, 31, 55, 78, 82, 137, 138, 141, 170, 178, 210, 228, 342, 426, 441], "ζ = 1/2": [-52, 27, 27, 84, 84, 138, 150, 152, 168, 168, 206, 236, 345, 441, 441]}, "(0, 0, ζ)": {"ζ = 0": [-23, -23, 0, 0, 0, 65, 75, 75, 175, 202, 202, 228, 320, 320, 442], "ζ = 1/8*": [20, 20, 29, 29, 53, 68, 79, 79, 182, 199, 199, 239, 321, 321, 449], "ζ = 1/4*": [41, 41, 46, 46, 75, 94, 99, 99, 190, 190, 190, 267, 325, 325, 464], "ζ = 3/8*": [45, 45, 52, 52, 80, 121, 126, 126, 177, 177, 191, 293, 330, 330, 478], "ζ = 1/2": [46, 46, 52, 52, 82, 131, 142, 142, 168, 168, 190, 302, 332, 332, 483]}}, "density_of_states": {"bin_width_cm-1": 25, "percent_of_modes": [2, 7, 7, 12, 7, 7, 10, 12, 3, 2, 1, 2, 1, 4, 3, 2, 2, 6, 3, 0], "percent_imaginary": 7.2}, "mean_frequency_cm-1": null, "zero_point_energy_meV_per_atom": null, "vibrational_entropy_J_per_K_mol_atoms": null, "isochoric_heat_capacity_J_per_K_mol_atoms": null}, "structure": {"cell": {"a": 5.053, "c": 4.723}, "sites": [["Sr", "2e", 0, 0.5, 0.5], ["Ca", "1a", 0, 0, 0], ["P", "1c", 0.5, 0.5, 0], ["N", "1b", 0, 0, 0.5]], "relaxed_in": "r²SCAN", "starting_structure": "a calculated one from the Alexandria database"}, "ground_state": {"method": "r²SCAN", "program": "our DFT code", "energy_above_hull_meV_per_atom": 64, "magnetic_order": "none"}, "notes_on_the_results": {"notes": ["There are imaginary modes at 7 of the 10 wavevectors that were calculated. The lowest calculated mode is 81i cm⁻¹ at A. It has 55% of its kinetic energy on Ca and 35% on Sr. Ca moves furthest. So the crystal would distort at 0 K, unless zero-point motion prevents it. Heat can make such a structure stable, which harmonic phonons can't show.", "The sums over the modes don't count as values, since they need every mode to be real. With every imaginary mode, which is 7.2% of all, taken as a real one of the same size, the sums over the zone give a mean frequency of 181 cm⁻¹, a zero-point energy of 33.6 meV per atom, and at 298 K an entropy of 36.9 and a heat capacity of 22.9 J/(K·mol of atoms). The lowest gap in the spectrum runs from 311 to 320 cm⁻¹.", "The remaining notes are on the crystal's structure and ground state.", "At its size, the gap in r²SCAN is typically 20 to 40% too narrow, by our tests, and can be under half the real one."]}, "run_times": {"this_property": ["Our DFT code, r²SCAN single point, 9 runs (5 atoms, 512 k-points): 15 to 33 s each on 4 vCPUs (AMD EPYC), summing to 4.5 min.", "Our DFT code, r²SCAN single point, 27 runs: from 14 s (10 atoms, 256 k-points) to 39 s (20 atoms, 128 k-points) on 16 vCPUs (AMD EPYC), summing to 12 min.", "Our DFT code, r²SCAN DFPT permittivity and Born charges with their ground state (5 atoms, 320 k-points, 1,100-point k-mesh for the density and further k-points of its own for the field's response): 18 s on 16 vCPUs (AMD EPYC).", "phonopy, phonon spectrum and thermal properties from given force constants (5 atoms): 1 s on 4 vCPUs (AMD EPYC).", "phonopy, phonon density of states from given force constants (5 atoms): 2 s on 4 vCPUs (AMD EPYC).", "phonopy, phonon dispersion from given force constants (5 atoms): 1 s on 4 vCPUs (AMD EPYC).", "Together these used 3.6 vCPU-hours."]}}